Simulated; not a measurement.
{"formula": "Pt2SnS6", "space_group": "C2/m", "property": "point defect", "of": {"defect": "Pt on Sn's site"}, "method": {"name": "r²SCAN+rVV10 supercell at one k-point, searched from several starting structures in PBEsol, corrected for its size, and set against HSE06's band edges", "program": "VASP 6.6.1, with our DFT code for the band edges and the permittivity, and pydefect 0.10.1 for the correction"}, "notes": ["Charges from +2 to −2 were calculated, in a supercell of 54 atoms whose images lie 10.7 Å apart. There, at one mean-value k-point, away from Γ, VASP relaxed 15 defect structures with PBEsol, and then, with r²SCAN+rVV10, the best at each charge that the defect held. A relaxation stops, often at its first step in the second functional, once it is predicted to gain under 4 meV more in the first or 8 meV in the second, and that gain is counted. One that runs out of steps may have up to 50 meV left. The size correction (after Kumagai and Oba) uses a static permittivity of 6.4 to 16.0 by axis.", "Where Pt has a partly filled d or f shell, its levels are less sure, since r²SCAN misplaces such a shell.", "Each charge's spin was chosen at a k-point that splits degenerate levels, and in PBEsol unless another came close there, so a higher one may be the true one. An electron that might trap itself beside it wasn't sought. Only the nearest neighbours are listed, so longer bonds may be left out.", "The remaining notes are on the crystal's structure and ground state.", "The gap in r²SCAN+rVV10 is typically 20 to 30% too narrow, by our tests."], "structure": {"cell": {"a": 11.417, "b": 3.579, "c": 9.937, "beta": 113.78}, "sites": [["Pt", "4i", 0.3312, 0, 0.6641], ["Sn", "2a", 0, 0, 0], ["S", "4i", 0.0165, 0, 0.2647], ["S", "4i", 0.3206, 0, 0.42], ["S", "4i", 0.3257, 0, 0.9016]], "relaxed_in": "r²SCAN+rVV10", "starting_structure": "a calculated one from the Alexandria database"}, "values": {"host_band_gap_eV": 1.93, "stable_charges": [0], "transition_levels": [], "formation_energy_with_fermi_level_at_valence_band_top_eV": {"0": 0.06}, "formation_energy_with_fermi_level_in_mid_gap_eV": 0.06, "growth_for_these_energies": {"favours_the_defect": "most", "chemical_potentials_from_elements_at_0_K_eV": {"Pt": -0.74, "Sn": -1.13}, "in_equilibrium_with": ["solid PtS₂ from the Materials Project"]}, "opposite_growth": {"chemical_potentials_from_elements_at_0_K_eV": {"Pt": -0.72, "Sn": -1.06}, "in_equilibrium_with": ["solid PtSn₂S₆ from our own calculations"], "adds_to_formation_energy_eV": 0.05}}, "ground_state": {"method": "r²SCAN+rVV10", "program": "our DFT code", "energy_above_hull_meV_per_atom": 0, "magnetic_order": "none"}, "notes_on_the_results": {"notes": ["Aligned by the mean electrostatic potential, HSE06's valence-band top lies 0.27 eV below r²SCAN+rVV10's, and its conduction-band bottom 0.26 eV above r²SCAN+rVV10's, whose gap is 1.40 eV with the supercell's settings. These values leave out spin–orbit coupling, which widens the ground state's gap by 0.02 eV. Unless it is said below, a deep level stays put while those edges move, so its depth changes by that edge's shift.", "The defect is neutral at every Fermi level, with no level in the gap.", "At a charge of 0, it has 6 S at 2.39 Å, where Sn had 6 S at 2.56 Å."], "on_the_method": {"known_error": "This sort of defect wasn't checked systematically, but donors' levels deeper than 0.1 eV were 0.4 eV from measured ones on average, and anion vacancies' 0.6 eV; formation energies were 0.5 eV off for Schottky and Frenkel pairs, nearly all in halides, and a like calculation of neutral oxygen vacancies was 0.8 eV off."}}, "run_times": {"this_property": ["Our DFT code, r²SCAN single point, 2 runs (9 atoms): 9 s (54 k-points) and 17 s (240 k-points) on 4 vCPUs (AMD EPYC).", "Our DFT code, r²SCAN single point with band energies, 4 runs (9 atoms, 54 k-points): from 10 s (bands at 15 k-points) to 17 s (bands at 103 k-points) on 4 vCPUs (AMD EPYC), summing to 50 s.", "Our DFT code, HSE06 single point with band energies (9 atoms, 120 k-points, bands at 8 k-points): 2.9 min on 16 vCPUs (Intel Xeon).", "Our DFT code, r²SCAN single point with band energies (9 atoms, 135 k-points, bands at 4 k-points): 14 s on 4 vCPUs (Intel Xeon).", "Our DFT code, r²SCAN DFPT Γ-point phonons, permittivity and Born charges with their ground state (9 atoms, 120 k-points, further k-points of its own for the field's response): 1.8 min on 16 vCPUs (Intel Xeon).", "pydefect, finite-size charge corrections, 12 runs: 2 to 4 s each on 4 vCPUs (Intel Xeon), summing to 38 s.", "Its runs, timed or not, include those on the perfect crystal, and any on an element, but not those behind its hull of competing phases."]}}